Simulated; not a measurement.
{"formula": "PuF3", "space_group": "P6_3/mmc", "property": "relaxed structure and formation energy", "method": {"name": "r²SCAN+U (U = 1 eV on Pu)", "program": "dft", "known_error": "On 18 oxides and halides of Np and Pu in our tests, each left out of the fit of its elements' energies, it missed measured formation enthalpies by 0.04 eV per atom on average, but, partly against estimated enthalpies, it put some halides 0.05 to 0.27 too low."}, "notes": ["A learned potential took the relaxation's first steps, and DFT finished it. No distortion of lower symmetry was looked for, except any that an order of spins or orbitals brings, so the crystal may be unstable against one.", "The values with spin–orbit coupling rest on a further run, with no atom moved and the spins started along c. All the others leave it out.", "The hull is built from a list of measured and predicted phases of these elements, in the same method. Most of those were relaxed by a learned potential and then loosely by DFT, which in a few left the potential's cell as it was.", "The energies of the metals with a U, and of O₂, F₂ and Cl₂, each have a shift that is fitted to measured formation enthalpies.", "The density takes Pu's mass number as 244.", "A label such as F1 counts that element's sites, in the structure's order.", "The formation energy is relative to Pu's fitted energy and F₂'s fitted energy.", "A real form can lie above another if it is made at high pressure or temperature. DFT can also misrank two forms, as r²SCAN puts rutile above anatase, and hcp Co above bcc.", "The moments on plutonium are the spins alone, without the orbital moment, which opposes the spin and is usually as large or larger. The real moments on plutonium, and their order, may be quite different, or they may vanish. With five 5f electrons plutonium's real moment is about 1 μB at most, and with six it is zero, so a larger spin here doesn't mean a larger real moment.", "Plutonium has no stable isotope, so this crystal is radioactive.", "The formation energy isn't corrected for spin–orbit coupling.", "In our tests on NpO₂ and PuO₂, the gap in r²SCAN+U was 0.9 to 1.4 eV too narrow (against the measured gaps in McCleskey et al., J. Appl. Phys. 113, 013515, 2013).", "With spin–orbit coupling a gap in r²SCAN+U is usually too narrow, so it needn't be nearer the real one than the gap without.", "r²SCAN+U can choose the wrong magnetic order, or give one to a crystal that really has none."], "caution": "Some of these results are doubtful; see the notes after them.", "values": {"formation_energy_eV_per_atom": -4.214, "energy_above_hull_meV_per_atom": 15, "band_gap_eV": 1.98, "gap_is_direct": false, "least_direct_gap_eV": 2.0, "density_g_per_cm3": 9.53, "volume_Å3_per_atom": 13.11, "magnetic_order": "ferromagnetic", "kind_of_order_is_decided_in_this_method": false, "net_moment_μB_per_formula_unit": 5.0, "band_gap_with_spin_orbit_eV": 1.72, "dimensions_of_bonding": 3, "is_polar": false, "nearest_neighbours_Å": {"Pu–F": 2.36}, "neighbours": {"Pu": "11 F (2 at 2.36, 3 at 2.37 and 6 at 2.67 Å)", "F1": "3 Pu at 2.37 Å", "F2": "4 Pu (1 at 2.36 and 3 at 2.67 Å)"}, "lowest_mixture_of_other_formulas": [{"formula": "Pu3F8", "space_group": "Pm-3m", "share_of_atoms": 0.688, "formation_energy_eV_per_atom": -4.012, "structure_is_from": "Alexandria"}, {"formula": "PuF4", "space_group": "C2/c", "share_of_atoms": 0.312, "formation_energy_eV_per_atom": -3.89, "structure_is_from": "the Materials Project"}], "energy_above_that_mixture_meV_per_atom": -240}, "measured": ["Measured: density 9.488 g/cm³.", "Measured on PuF3 (hexagonal, P-3c1): formation enthalpy -375 kcal/mol.", "Measured on PuF3 (P-3c1): formation enthalpy -371 kcal/mol, or -4.022 eV/atom (298 K).", "Measured on PuF3 (P-3c1): formation enthalpy -1585.7 kJ/mol (298 K)."], "structure": {"cell": {"a": 4.107, "c": 7.179}, "sites": [["Pu", "2c", "1/3", "2/3", 0.25], ["F", "2b", 0, 0, 0.25], ["F", "4f", "1/3", "2/3", 0.5792]], "relaxed_in": "r²SCAN+U (U = 1 eV on Pu)", "before_relaxation": {"source": "a calculated one from the Materials Project", "space_group": "P6_3/mmc", "cell": {"a": 4.095, "c": 7.159}, "sites": [["Pu", "2c", "1/3", "2/3", 0.25], ["F", "2b", 0, 0, 0.25], ["F", "4f", "1/3", "2/3", 0.5793]]}}, "notes_on_the_results": {"notes": ["The crystal lies 15 meV per atom above another structure of this formula, one built by analogy with a form of NdF₃, in space group P-3c1. That structure has a formation energy of −4.229 eV per atom and 13.1 Å³ per atom, and is listed with 24 atoms in its primitive cell. On its own mesh of k-points, that structure's gap is 1.9 eV in r²SCAN+U (a full calculation may find another magnetic order, and a gap that differs by about 1 eV).", "The relaxed crystal is itself among the listed phases, one from the Materials Project, and the Materials Project or the COD lists a sample in its space group.", "The magnetic order is undecided, since the lowest states are too close to rank with confidence.", "Occupations of the f shells' natural orbitals, out of 1 for each spin, with U = 1 eV on Pu: Pu, majority 0.99 × 5, 0.05, 0.04 and minority 0.04, 0.03, 0.02 × 2, 0.01 × 3. These 5f orbitals are found without spin–orbit coupling, which would mix them, so the real states are combinations of them.", "The electrons with a U may settle in several states, and this is the lowest that a search found in this cell.", "The band gap is indirect, from K to A. Both edges of the gap belong to the majority spin. The least direct gap within one spin lies at a point near k = (0, 0, 0.35). Here k is in the reciprocal axes of the conventional cell."]}, "run_times": {"relaxation_and_ground_state": ["r²SCAN+U single point, 13 runs (spin-polarised): from 8 s (8 atoms, 75 k-points, light settings) to 66 s (8 atoms, 864 k-points) on 4 vCPUs (AMD EPYC), summing to 5.3 min.", "r²SCAN+U single point, 3 runs (spin-polarised): from 36 s (16 atoms, 432 k-points) to 82 s (32 atoms, 216 k-points) on 16 vCPUs (AMD EPYC), summing to 2.6 min.", "r²SCAN+U search for the lowest filling of the orbitals, 2 runs (8 atoms, 32 k-points, spin-polarised, light settings): 5 to 6 s each on 4 vCPUs (AMD EPYC).", "r²SCAN+U relaxation (8 atoms, 144 k-points, spin-polarised, 5 steps): 38 s on 4 vCPUs (AMD EPYC).", "r²SCAN+U single point with band energies (8 atoms, 864 k-points, bands at 66 k-points, spin-polarised): 22 s on 16 vCPUs (AMD EPYC).", "r²SCAN+U single point with band energies, 2 runs (8 atoms, spin-polarised): 12 s (75 k-points, bands at 17 k-points) and 65 s (864 k-points, bands at 21 k-points) on 4 vCPUs (AMD EPYC).", "r²SCAN+U+SOC single point with band energies (8 atoms, 75 k-points, bands at 17 k-points): 32 s on 4 vCPUs (AMD EPYC).", "r²SCAN+U+SOC single point with band energies (8 atoms, 75 k-points, with a search for the band edges over many further k-points): 30 s on 16 vCPUs (AMD EPYC).", "Together these used 88 vCPU-minutes."]}}